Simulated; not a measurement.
{"formula": "NbRh3Sn2", "space_group": "Imma", "property": "Mössbauer parameters", "of": {"nucleus": "119Sn"}, "method": {"name": "r²SCAN", "program": "dft", "known_error": "In our tests its isomer shifts missed 27 measured ones by 0.12 mm/s on average, and its splittings were typically a quarter off, and too large for tin(II)."}, "notes": ["The parameters are for atoms at rest. Velocities are for the γ ray of 23.87 keV. The splitting has the sign of eQVzz, for the excited level's tabulated quadrupole moment Q of −132 mb (Stone, IAEA, INDC(NDS)-0833, 2021). A site's number counts its element's sites in the structure's order.", "The isomer shift is against CaSnO₃ or SnO₂, from the density at the nucleus by a straight line that is fitted to the measured shifts of 27 sites. How well it ranks similar crystals hasn't been tested.", "Spin–orbit coupling is left out, which can move the gradients at and beside Sn. In our tests it moved some heavy elements' by next to nothing, and Bi's in Bi₂Se₃ by over half."], "structure": {"cell": {"a": 4.236, "b": 7.223, "c": 12.888}, "sites": [["Nb", "4e", 0, 0.25, 0.1837], ["Rh", "4a", 0, 0, 0], ["Rh", "8h", 0, 0.0236, 0.671], ["Sn", "4e", 0, 0.25, 0.4744], ["Sn", "4e", 0, 0.25, 0.8424]], "relaxed_in": "r²SCAN", "starting_structure": "a calculated one from the Alexandria database"}, "values": {"sites": {"Sn1": {"isomer_shift_mm_per_s": 1.46, "quadrupole_splitting_mm_per_s": -0.65, "Vzz_1e21_V_per_m2": 7.81, "asymmetry": 0.22, "Vzz_axis": "along c"}, "Sn2": {"isomer_shift_mm_per_s": 1.34, "quadrupole_splitting_mm_per_s": -0.84, "Vzz_1e21_V_per_m2": 9.28, "asymmetry": 0.76, "Vzz_axis": "along c"}}, "mean_isomer_shift_mm_per_s": 1.4}, "ground_state": {"method": "r²SCAN", "program": "dft", "energy_above_hull_meV_per_atom": 121, "magnetic_order": "none"}, "notes_on_the_results": {"notes": ["By Löwdin's projections, Sn1's valence shell holds 1.30 s and 2.67 p electrons, of which the p orbital along the axis of Vzz holds 0.84 electrons, and the two across it 0.92 each on average; Sn2's valence shell holds 1.26 s and 2.72 p electrons, of which the p orbital along the axis of Vzz holds 0.82 electrons, and the two across it 0.95 each on average. These counts move charge from anions to cations, so they compare only between sites with like neighbours, and to about 0.03 electron. In our tests an imbalance of under 0.2 electron followed the gradient poorly. In a few test crystals an s electron was worth about +3.6 mm/s of shift, and a p electron −0.4."]}, "run_times": {"this_property": ["r²SCAN single point with electric field gradients, 2 runs (12 atoms): 12 s (480 k-points) and 24 s (960 k-points) on 16 vCPUs (Intel Xeon).", "r²SCAN single point (12 atoms, 480 k-points): 19 s on 16 vCPUs (Intel Xeon).", "Together these used 15 vCPU-minutes."]}}